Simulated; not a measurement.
{"formula": "Hf3Ta2Ge3", "space_group": "P6_3/mcm", "property": "orbital make-up of the electronic states", "method": {"name": "r²SCAN, with Löwdin's projections of the states", "program": "our DFT code", "known_error": "In our tests on 61 crystals, our DFT code and VASP agreed within 0.05 eV on a centre and 1 point on a share nine times in ten, but another choice of orbitals often changes a share by 10 to 60% of itself, and typically moves a centre by 0.1 eV, or by 0.3 for an early metal's d and 0.7 for a metal's p."}, "notes": ["Our DFT code projects the states on free atoms' orbitals, made orthogonal by Löwdin's method, and our own script averages over energy, so counts and shares are approximate.", "A shell's centre is the mean energy of the middle 80% of its filled states, over all its element's atoms, and its marks are the means around their 10% and 90% points. Its count includes its share of the bonds, so a formally empty shell has one too.", "Energies are from the Fermi level, and states are counted down to −17 eV. A shell may have gaps between its marks, so its centre is a mean and needn't be a level. Weight in a distant band can pull a mark far out, and the centre too.", "Densities of states are of both spins, and are converged to about 5%, except beside narrow peaks and in dips. Those at the Fermi level are averaged over about 0.1 eV, so beside a steep edge they take in its tail.", "The rest of the states lies in shells that aren't named, such as most elements' outer s, or in no orbital, as between the atoms. Most metals' empty p shells aren't projected on, so their neighbours' counts and shares take in part of that weight.", "These states are calculated without spin–orbit coupling, which would split Hf 5d and Ta 5d."], "structure": {"cell": {"a": 7.854, "c": 5.392}, "sites": [["Hf", "6g", 0.2556, 0, 0.25], ["Ta", "4d", "1/3", "2/3", 0], ["Ge", "6g", 0.6095, 0, 0.25]], "relaxed_in": "r²SCAN", "starting_structure": "a calculated one from the Alexandria database"}, "values": {"filled_shells": {"Hf 5d": {"electrons_per_atom": 3.1, "centre_eV": -2.56, "lower_mark_eV": -6.9, "upper_mark_eV": -0.7}, "Ta 5d": {"electrons_per_atom": 4.1, "centre_eV": -2.67, "lower_mark_eV": -6.5, "upper_mark_eV": -0.7}, "Ge 4s": {"electrons_per_atom": 1.2, "centre_eV": -9.84, "lower_mark_eV": -11.2, "upper_mark_eV": -6.4}, "Ge 4p": {"electrons_per_atom": 3.0, "centre_eV": -3.82, "lower_mark_eV": -6.3, "upper_mark_eV": -2.0}}, "states_at_the_fermi_level_per_eV_per_atom": 0.51, "mean_states_per_eV_per_atom_in_ranges_from_the_fermi_level": {"−1.5 to 0 eV": 0.42, "−0.3 to 0 eV": 0.4, "0 to 0.3 eV": 0.58, "0 to 1.5 eV": 0.56}, "shares_at_the_fermi_level_percent": {"Hf 5d": 50, "Ta 5d": 37, "Ge 4p": 5, "Ge 4s": 1, "the rest": 7}, "states_at_the_fermi_level_per_eV_per_atom_of_its_element": {"Hf 5d": 0.68, "Ta 5d": 0.77, "Ge 4s": 0.015, "Ge 4p": 0.062}}, "ground_state": {"method": "r²SCAN", "program": "our DFT code", "energy_above_hull_meV_per_atom": 15, "magnetic_order": "none"}, "notes_on_the_results": {"notes": ["Within 1.5 eV of the Fermi level the density of states, per eV and atom and averaged over about 0.1 eV, is highest (0.95) at the lower end of that range. Within 1.5 eV of the Fermi level it is lowest (0.29) at −0.60 eV."]}, "run_times": {"this_property": ["Our DFT code, r²SCAN single point with density of states (16 atoms, 175 k-points, 1,200-point k-mesh for the density of states): 46 s on 16 vCPUs (Intel Xeon)."]}}